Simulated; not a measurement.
{"formula": "Zr3PdPt2In2Ga", "space_group": "Amm2", "property": "optical response and colour of a metal", "method": {"name": "r²SCAN", "program": "dft", "known_error": "In our tests on 21 metals, its reflectance near 633 nm missed the measured one by 4 percentage points in the median, but by 19 to 28 in copper, TiN and AuAl₂, and in an earlier test by 38 in VN."}, "notes": ["The spectrum is that of independent particles, without local fields or spin–orbit coupling. The free electrons' damping isn't calculated, but taken as 0.1 eV. The transitions between bands are smeared by 0.1 eV, and their lifetimes, which would smooth peaks and dips, are left out.", "A reflectance is a flat surface's at normal incidence, and the colour is that of its mirror reflection in daylight. They and ε are means over polarisations. The film is free-standing and has that mean ε, and the sunlight is AM1.5G. The sphere is far smaller than the wavelength, and a value for a range is a mean over photon energy.", "The lowest plasmon is taken as the first energy at which ε₁ rises through zero with an ε₂ under 2, or under 5 if that zero is sharp. The strongest peak of energy loss can lie far higher. Over 8 eV ε₁ often grazes zero, so the plasmon can be many eV wide, and another zero could have counted. Its energy hasn't been tested against measurement."], "caution": "Some of these results are doubtful; see the notes after them.", "structure": {"cell": {"a": 3.603, "b": 12.807, "c": 7.349}, "sites": [["Zr", "2a", 0, 0, 0], ["Zr", "4d", 0, 0.1974, 0.3806], ["Pd", "2a", 0, 0, 0.5637], ["Pt", "4e", 0.5, 0.1642, 0.0941], ["In", "4e", 0.5, 0.1298, 0.7196], ["Ga", "2b", 0.5, 0, 0.3181]], "relaxed_in": "r²SCAN", "starting_structure": "a calculated one from the Open Quantum Materials Database"}, "values": {"unscreened_plasma_energy_of_free_electrons_eV": 2.84, "least_unscreened_plasma_energy_over_polarisations_eV": 0.85, "polarisation_of_plasmon_and_onset": "along a", "lowest_plasmon_eV": 14.39, "interband_onset_eV": null, "reflectance_percent": {"450 nm": 49, "550 nm": 56, "633 nm": 57, "650 nm": 56}, "permittivity_at_633_nm": {"ε1": 11, "ε2": 32}, "interband_ε2": {"0.5 eV": 10, "0.75 eV": 21, "1 eV": 33, "1.25 eV": 24, "1.5 eV": 23, "2 eV": 32, "3 eV": 15, "5 eV": 11}, "colour_CIELAB": {"L*": 80, "a*": -2, "b*": 6, "C*": 6}, "sunlight_absorbed_by_an_opaque_piece_percent": 45, "daylight_through_a_10_nm_film_percent": 16, "width_of_hyperbolic_range_eV": 0.34, "absorption_of_a_small_sphere_in_water_um2_per_um3": {"400 to 700 nm": 12, "700 to 1350 nm": 3.8}, "mean_interband_ε2_from_800_to_2500_nm": 24}, "ground_state": {"method": "r²SCAN", "program": "dft", "energy_above_hull_meV_per_atom": 1, "magnetic_order": "none"}, "notes_on_the_results": {"notes": ["The free electrons' plasma energy is 2.84 eV (4.8 along a, 0.8 along b and 0.9 along c). The plasmon is given for light polarised along a, where the crystal conducts best. That polarisation's ε₁ first rises through zero at 0.77 eV, but with an ε₂ of 20 that is too damped to count as a plasmon. The lowest zero that is sharp, or has little loss, is the plasmon at 14.39 eV.", "Up to 8 eV, the mean ε₂ of the transitions between bands has local peaks of 33 at 1.0 eV and 32 at 2.0 eV. For light polarised along a, the ε₂ of the transitions between bands is already over 1 at 0.3 eV, the lowest energy that is looked at, so no onset is given. A clear window, in which it stays under 1 just above the plasmon, is looked for only where the plasmon lies under 5 eV.", "At 633 nm, depending on the polarisation, it reflects 52% along a, 60% along b and 58% along c, a contrast of 7 points by the unrounded values.", "The absorption of a small sphere of it in water has no strong, clear peak between 0.5 and 5 eV, but rises to 47 μm² per μm³ by 5 eV. The sphere's plasmon needs ε₁ near −3.5 and a small ε₂.", "From 0.3 eV, the lowest energy that is looked at, to 0.64 eV the crystal is hyperbolic: ε₁ is negative for one polarisation and positive for another, and in both larger in size than ε₂. The loss matters least at 0.40 eV, where ε is −102 + 37i along a, 41 + 10i along b and 45 + 9.6i along c. Its upper end is set by the negative ε₁, and just beyond it ε is −16 + 16i along a.", "Its free electrons move almost only along one direction. Such a metal often opens a gap by a Peierls distortion, which needs a larger cell or less symmetry than the relaxation allows."]}, "run_times": {"this_property": ["r²SCAN single point with independent-particle optics (9 atoms, 336 k-points, 80 empty bands, k·p interpolation between the k-points): 81 min on 4 vCPUs (AMD EPYC)."]}}